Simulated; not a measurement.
{"formula": "FeWO4", "space_group": "Pbcn", "property": "a calculation that gave no result", "of": {"calculation": "magnetocrystalline anisotropy", "settings": {"functional": "r2SCAN", "self-consistent": false}}, "method": {"name": "magnetocrystalline anisotropy, for the crystal as relaxed in r²SCAN+U (U = 2.5 eV on Fe and 3 eV on W)", "program": "dft"}, "notes": ["The remaining notes are on the crystal's structure and ground state.", "In our tests on oxides, the gap in r²SCAN with a U missed measured ones by 0.5 eV on average, and was about as often too wide as too narrow.", "With spin–orbit coupling a gap in r²SCAN+U is usually too narrow, so it needn't be nearer the real one than the gap without.", "r²SCAN+U can choose the wrong magnetic order, or give one to a crystal that really has none."], "caution": "The crystal's structure or ground state is in some doubt; see the notes after the results.", "structure": {"cell": {"a": 4.708, "b": 5.71, "c": 10.152}, "sites": [["Fe", "4a", 0, 0, 0], ["W", "4c", 0, 0.3715, 0.25], ["O", "8d", 0.1918, 0.2965, 0.0958], ["O", "8d", 0.2429, 0.0701, 0.3215]], "relaxed_in": "r²SCAN+U (U = 2.5 eV on Fe and 3 eV on W)", "starting_structure": "a calculated one from the Alexandria database"}, "ground_state": {"method": "r²SCAN+U", "program": "dft", "energy_above_hull_meV_per_atom": 41, "magnetic_order": "antiferromagnetic"}, "notes_on_the_results": {"notes": ["The anisotropy is not settled, since the spins' response to spin–orbit coupling comes out unstable. An unstable response may be the method's fault, or the calculated collinear order may be no minimum.", "The remaining notes are on the crystal's structure and ground state.", "The crystal lies 41 meV per atom above another structure of this formula, a measured one (COD 9008124) in space group P2/c."]}, "run_times": {"this_calculation": ["r²SCAN single point with force-theorem magnetic anisotropy, stopped by an error, 3 runs (24 atoms, 32 k-points, spin-polarised): 60 s to 2.9 min each on 16 vCPUs (Intel Xeon), summing to 6.5 min."]}}